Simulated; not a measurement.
{"formula": "Li3Mg2PdO6", "space_group": "C2/m", "property": "orbital make-up of the electronic states", "method": {"name": "r²SCAN, with Löwdin's projections of the states", "program": "our DFT code", "known_error": "In our tests on 61 crystals, our DFT code and VASP agreed within 0.05 eV on a centre and 1 point on a share nine times in ten, but another choice of orbitals often changes a share by 10 to 60% of itself, and typically moves a centre by 0.1 eV, or by 0.3 for an early metal's d and 0.7 for a metal's p."}, "notes": ["Our DFT code projects the states on free atoms' orbitals, made orthogonal by Löwdin's method, and our own script averages over energy, so counts and shares are approximate.", "A shell's centre is the mean energy of the middle 80% of its filled states, over all its element's atoms, and its marks are the means around their 10% and 90% points. Its count includes its share of the bonds, so a formally empty shell has one too.", "What a shell has below the lowest energy that is counted, as in the 2s bands of N, O and F, is left out, so its count can be short.", "Energies are from the Fermi level, and states are counted down to −12 eV. A shell may have gaps between its marks, so its centre is a mean and needn't be a level. Weight in a distant band can pull a mark far out, and the centre too.", "Densities of states are of both spins, and are converged to about 5%, except beside narrow peaks and in dips. Those at the Fermi level are averaged over about 0.1 eV, so beside a steep edge they take in its tail.", "The rest of the states lies in shells that aren't named, such as most elements' outer s, or in no orbital, as between the atoms. Most metals' empty p shells aren't projected on, so their neighbours' counts and shares take in part of that weight.", "The remaining notes are on the crystal's structure and ground state.", "Without a U, r²SCAN can turn an insulating oxide or halide with moments into a metal.", "r²SCAN can give a metal moments that are too large, or that the real one lacks, and can choose the wrong order."], "structure": {"cell": {"a": 5.133, "b": 8.905, "c": 5.067, "beta": 109.69}, "sites": [["Li", "2a", 0, 0, 0], ["Li", "4g", 0, 0.3388, 0], ["Mg", "4h", 0, 0.1673, 0.5], ["Pd", "2d", 0, 0.5, 0.5], ["O", "4i", 0.2555, 0, 0.7319], ["O", "8j", 0.2383, 0.3394, 0.7341]], "relaxed_in": "r²SCAN", "starting_structure": "a calculated one from the Alexandria database"}, "values": {"filled_shells": {"Pd 4d": {"electrons_per_atom": 7.7, "centre_eV": -4.11, "lower_mark_eV": -5.5, "upper_mark_eV": -0.5}, "O 2p": {"electrons_per_atom": 5.2, "centre_eV": -2.12, "lower_mark_eV": -4.9, "upper_mark_eV": -0.5}}, "states_at_the_fermi_level_per_eV_per_atom": 0.33, "mean_states_per_eV_per_atom_in_ranges_from_the_fermi_level": {"−1.5 to 0 eV": 0.84, "−0.3 to 0 eV": 0.56, "0 to 0.3 eV": 0.26, "0 to 1.5 eV": 0.056}, "shares_at_the_fermi_level_percent": {"O 2p": 72, "Pd 4d": 25, "the rest": 3}, "states_at_the_fermi_level_per_eV_per_atom_of_its_element": {"Pd 4d": 0.99, "O 2p": 0.48}}, "ground_state": {"method": "r²SCAN", "program": "our DFT code", "energy_above_hull_meV_per_atom": 38, "magnetic_order": "ferromagnetic"}, "notes_on_the_results": {"notes": ["Within 1.5 eV of the Fermi level the density of states, per eV and atom and averaged over about 0.1 eV, is highest (1.10) at −1.40 eV. It stays above half of that from −2.12 to −0.12 eV, which reaches beyond those 1.5 eV. Within 1.5 eV of the Fermi level it is lowest (0.000) at +1.40 eV.", "The remaining notes are on the crystal's structure and ground state.", "The ground state's Fermi level lies about 0.4 eV below a gap of about 2.0 eV, with 1 hole between them for every 12 atoms."]}, "run_times": {"this_property": ["Our DFT code, r²SCAN single point with density of states (12 atoms, 648 k-points, 3,584-point k-mesh for the density of states, spin-polarised): 1.9 min on 16 vCPUs (Intel Xeon)."]}}